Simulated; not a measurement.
{"material": "amorphous Al₆₈Sr₃₂ oxide", "family": "amorphous high-κ oxides", "design": {"base": "Al", "second": "Sr", "second_percent": 32, "third": null, "third_percent": 0, "fourth": null, "fourth_percent": 0, "nitrogen": 0}, "nominal_atomic_percent": {"Al": 29.06, "O": 57.26, "Sr": 13.68}, "method": "One cell of this glass, which learned potentials quenched from the melt and DFT then relaxed. One cell's values scatter about the glass's. Springs kept the hot anions from pairing. So fast a quench leaves more disorder than a real glass has, and the composition may really crystallise or unmix. VASP then calculated the cells in r²SCAN+rVV10 at one k-point, without spin. A cell counts as relaxed if no force is over 0.15 eV/Å. A learned potential proposes how the ions follow a strain or a field, and directions in which it slides are pinned. That can leave one cell's modulus a fifth too high. The moduli are Voigt's averages, an upper bound. Neighbours are counted within 1.32 times the cation's usual distance to its three nearest anions, and their means are over the cations. The mean bond length averages each kind of bond's median. The formation energy is from the elements' crystals and molecules, whose runs had their own cutoff and k-meshes, with no correction. The electrons' responses are plain r²SCAN's. The spectrum is of independent electrons on a finer mesh, with the empty bands raised by HSE06's shift. Tauc's line is fitted where α is 30,000 to 200,000 per cm, and no gap is given where it ends well below the cells' lowest transitions. The index is at 633 nm, from ε∞ in a finite field, with that spectrum's dispersion.", "check_against_measurements": {"summary": "Against measurements on dense films and bulk glasses of oxides and oxynitrides, this method's mean error, and its root-mean-square error in a change, were: density 1% low and 5% (45 cases); Young's modulus 18% low and 21% (29 cases); index 1% high and 3% (34 cases); dielectric constant κ 3% low and 37% (76 cases); Tauc gap 13% low and 23% (31 cases, and 1 with no value). Over amorphous materials of all sorts, they were 1% high and 2% for 50 bond lengths, and 1% high and 13% for 53 coordination numbers. No formation energy or thermal conductivity was compared.", "properties": {"density": {"bar": "met", "least_change_taken_as_resolved": "12%"}, "Young's modulus": {"bar": "missed, with an error in a change of 21% (23% among films), against a bar of 11% and 64% for predicting no change", "least_change_taken_as_resolved": "26%"}, "refractive index": {"bar": "missed, with an error in a change of 4.1% among films, against a bar of 3.5% and 19% for predicting no change", "least_change_taken_as_resolved": "7%"}, "dielectric constant κ": {"bar": "missed, with an error in a change of 37% (45% among films), against a bar of 15% and 90% for predicting no change", "least_change_taken_as_resolved": "57%"}, "Tauc gap": {"bar": "missed, with an error in a change of 23%, against a bar of 9% and 39% for predicting no change", "least_change_taken_as_resolved": "26%"}, "mean bond length": {"bar": "missed, with an error in a change of 2.7% among films, against a bar of 2% and 22% for predicting no change", "least_change_taken_as_resolved": "4%"}, "mean coordination number": {"bar": "missed, with an error in a change of 13% (15% among films), against a bar of 10% and 69% for predicting no change", "least_change_taken_as_resolved": "17%"}}}, "atoms_in_the_cell": {"Al": 30, "O": 59, "Sr": 14}, "density_g_per_cm3": 3.52, "youngs_modulus_gpa": 85.856, "mean_coordination": 4.977, "mean_bond_length_angstrom": 2.127, "formation_energy_ev_per_atom": -3.241, "static_dielectric_constant": 10.393, "refractive_index": 1.683, "tauc_gap_ev": 5.143, "bulk_modulus_gpa": 74.077, "shear_modulus_gpa": 32.849, "electronic_dielectric_constant": 2.78, "hse06_gap_between_levels_at_gamma_ev": 4.357, "failures": [], "structure_from_the_learned_potential": {"cubic_cell_side_angstrom": 11.212, "positions_angstrom": {"Al": [[3.541, 3.426, 8.923], [1.04, 7.566, 7.99], [9.771, 7.026, 7.679], [9.585, 6.227, 0.703], [1.061, 10.103, 3.804], [9.836, 5.646, 3.629], [3.313, 0.626, 2.24], [3.651, 5.933, 4.718], [2.573, 9.533, 9.931], [0.7, 7.422, 4.989], [0.818, 8.135, 1.143], [10.435, 0.288, 5.563], [6.874, 8.628, 8.268], [6.231, 7.795, 5.441], [7.686, 2.0, 10.015], [8.193, 0.248, 7.782], [2.993, 3.625, 2.885], [6.395, 3.215, 7.697], [1.891, 10.715, 7.543], [6.917, 7.132, 11.153], [6.02, 1.186, 2.959], [0.844, 5.107, 1.848], [1.937, 1.302, 10.473], [0.361, 3.409, 4.645], [10.298, 0.743, 10.151], [0.457, 11.201, 1.295], [8.047, 5.079, 6.139], [2.022, 4.964, 6.62], [8.137, 4.982, 9.301], [7.213, 10.859, 4.732]], "O": [[8.756, 0.977, 10.939], [3.335, 2.245, 10.186], [7.031, 3.653, 6.158], [8.62, 3.5, 10.077], [11.122, 7.509, 6.601], [3.701, 4.893, 9.916], [6.731, 2.8, 2.585], [10.854, 5.016, 0.547], [7.088, 10.358, 8.59], [1.936, 6.173, 5.08], [2.073, 11.2, 9.295], [0.431, 4.305, 6.146], [2.232, 4.169, 1.39], [2.1, 6.227, 7.907], [9.036, 4.642, 4.776], [11.099, 4.427, 3.197], [7.225, 6.414, 5.461], [8.795, 5.78, 2.211], [5.7, 8.35, 7.007], [10.549, 2.02, 5.165], [6.283, 7.643, 9.598], [9.749, 0.401, 8.525], [11.055, 10.613, 10.96], [3.374, 11.178, 6.781], [8.545, 8.199, 7.92], [4.24, 9.777, 10.249], [1.944, 9.028, 8.232], [0.337, 2.03, 10.145], [8.958, 5.417, 7.688], [0.516, 0.16, 6.735], [7.409, 1.812, 8.21], [4.002, 2.232, 2.566], [5.823, 0.799, 4.793], [2.098, 3.558, 7.939], [6.541, 4.647, 8.7], [0.714, 9.621, 2.114], [1.707, 8.836, 4.784], [10.621, 10.363, 4.313], [2.142, 0.561, 0.876], [10.506, 7.194, 3.964], [2.444, 11.186, 3.611], [6.126, 1.645, 10.633], [4.026, 5.008, 3.256], [2.02, 3.101, 4.223], [4.749, 2.72, 7.844], [6.925, 9.174, 4.632], [3.792, 4.871, 6.142], [8.522, 0.16, 5.988], [7.637, 8.534, 0.709], [4.951, 11.166, 2.175], [10.794, 1.208, 2.061], [10.348, 7.787, 0.834], [10.909, 7.099, 9.064], [4.742, 7.31, 4.609], [7.635, 0.218, 3.124], [1.471, 6.73, 1.952], [5.922, 6.036, 0.869], [1.914, 8.303, 10.99], [8.421, 6.217, 10.56]], "Sr": [[6.51, 5.314, 3.14], [9.474, 8.967, 10.136], [11.146, 2.465, 7.643], [4.815, 0.404, 8.781], [6.238, 10.448, 0.273], [8.249, 2.384, 4.498], [9.069, 9.035, 2.808], [3.609, 6.541, 0.75], [4.674, 6.32, 8.137], [5.052, 3.419, 0.476], [9.498, 2.872, 1.24], [3.774, 2.134, 5.629], [1.158, 4.949, 9.859], [4.013, 9.755, 4.912]]}}, "structure_relaxed_by_dft": {"cubic_cell_side_angstrom": 11.202, "positions_angstrom": {"Al": [[3.524, 3.414, 8.908], [1.029, 7.558, 8.001], [9.747, 7.059, 7.667], [9.57, 6.225, 0.721], [1.087, 10.084, 3.809], [9.817, 5.643, 3.645], [3.336, 0.61, 2.223], [3.64, 5.896, 4.717], [2.59, 9.509, 9.911], [0.705, 7.413, 4.995], [0.819, 8.12, 1.134], [10.422, 0.291, 5.544], [6.845, 8.633, 8.246], [6.231, 7.785, 5.417], [7.72, 2.003, 9.973], [8.178, 0.237, 7.759], [2.985, 3.588, 2.869], [6.381, 3.232, 7.712], [1.876, 10.711, 7.541], [6.908, 7.126, 11.134], [6.014, 1.206, 2.938], [0.836, 5.079, 1.849], [1.947, 1.294, 10.46], [0.344, 3.394, 4.634], [10.299, 0.73, 10.16], [0.49, 11.176, 1.296], [8.047, 5.115, 6.124], [2.004, 4.947, 6.626], [8.143, 4.982, 9.303], [7.198, 10.867, 4.713]], "O": [[8.749, 0.968, 10.938], [3.348, 2.233, 10.174], [6.977, 3.735, 6.176], [8.687, 3.488, 10.021], [11.11, 7.505, 6.6], [3.687, 4.882, 9.909], [6.749, 2.812, 2.564], [10.822, 5.002, 0.564], [7.031, 10.369, 8.551], [1.933, 6.159, 5.089], [2.094, 11.176, 9.291], [0.423, 4.286, 6.137], [2.218, 4.133, 1.379], [2.077, 6.207, 7.92], [9.044, 4.616, 4.793], [11.079, 4.427, 3.203], [7.31, 6.47, 5.392], [8.774, 5.8, 2.232], [5.677, 8.316, 6.986], [10.503, 2.022, 5.158], [6.289, 7.633, 9.575], [9.715, 0.358, 8.546], [11.05, 10.584, 10.965], [3.367, 11.18, 6.785], [8.523, 8.236, 7.9], [4.26, 9.74, 10.242], [1.947, 9.018, 8.217], [0.348, 2.008, 10.122], [8.922, 5.451, 7.687], [0.499, 0.178, 6.739], [7.436, 1.83, 8.159], [4.031, 2.217, 2.556], [5.829, 0.839, 4.784], [2.072, 3.537, 7.938], [6.527, 4.62, 8.774], [0.757, 9.599, 2.118], [1.72, 8.825, 4.806], [10.63, 10.357, 4.295], [2.17, 0.535, 0.862], [10.507, 7.189, 3.965], [2.48, 11.15, 3.598], [6.148, 1.678, 10.58], [4.013, 4.971, 3.253], [2.003, 3.067, 4.204], [4.743, 2.713, 7.843], [6.861, 9.195, 4.614], [3.776, 4.844, 6.152], [8.513, 0.15, 5.97], [7.62, 8.528, 0.711], [4.976, 11.155, 2.145], [10.835, 1.227, 2.024], [10.331, 7.79, 0.84], [10.872, 7.112, 9.064], [4.75, 7.257, 4.604], [7.637, 0.244, 3.115], [1.47, 6.702, 1.924], [5.915, 6.024, 0.856], [1.917, 8.286, 10.97], [8.41, 6.205, 10.57]], "Sr": [[6.492, 5.308, 3.123], [9.445, 8.967, 10.136], [11.074, 2.487, 7.648], [4.788, 0.411, 8.785], [6.27, 10.473, 0.261], [8.18, 2.402, 4.563], [9.062, 9.038, 2.793], [3.61, 6.544, 0.739], [4.64, 6.324, 8.158], [5.064, 3.443, 0.435], [9.437, 2.842, 1.288], [3.765, 2.133, 5.633], [1.145, 4.925, 9.88], [4.018, 9.733, 4.96]]}}, "run_times": ["melt and quench on the learned potential PET-MAD-S 1.6 (with VASP's single points, to correct its pressure), 6 runs (98 to 103 atoms): 6,741 to 10,944 s each on 4 vCPUs (AMD EPYC).", "r²SCAN+rVV10 relaxation in VASP, 6 runs (98 to 103 atoms): 309 to 832 s each on 16 vCPUs (AMD EPYC, Intel Xeon).", "r²SCAN response to a field in VASP, 4 runs (103 atoms): 737 to 1,138 s each on 16 vCPUs (AMD EPYC, Intel Xeon).", "r²SCAN+rVV10 force constants in VASP, 4 runs (103 atoms): 472 to 678 s each on 16 vCPUs (AMD EPYC, Intel Xeon).", "r²SCAN+rVV10 elastic constants in VASP, 6 runs (98 to 103 atoms): 952 to 1,231 s each on 16 vCPUs (AMD EPYC, Intel Xeon).", "HSE06 levels in VASP, 4 runs (103 atoms): 147 to 329 s each on 16 vCPUs (AMD EPYC, Intel Xeon).", "r²SCAN optical spectrum in VASP, 4 runs (103 atoms): 667 to 944 s each on 16 vCPUs (AMD EPYC, Intel Xeon)."]}